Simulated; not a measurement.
{"material": "amorphous SiO₂/largely crystalline HfO₂ with an oxide layer of 75% Ge and 25% Be", "family": "dipole layers between amorphous silica and largely crystalline hafnia", "design": {"dopant": "Ge", "codopant": "Be", "share": 25}, "added_cations_1e14_per_cm2": {"Be": 1.81, "Ge": 5.44}, "method": "Learned potentials made this structure. NEP89 quenched the two films, and PET-MAD relaxed them, and then, with every mass set to 25 u, melted the middle of the stack at 5000 K, held it at 3200 K for 4.5 ps, cooled it to 1400 K in 9 ps and then to 100 K, and relaxed it. r²SCAN at 500 eV (PAW, Γ point, dipole correction) then relaxed it for up to 12 steps, towards 0.12 eV/Å. Atoms tagged 0 stayed where the potentials put them, and those tagged 2 moved as one body. The undoped stacks' and crystalline oxides' values were calculated beforehand in the DFT code, with the same PAW files. A threshold shift is the vacuum step of a blank, which is the same stack with a layer of HfO₂, less this stack's.", "check_against_measurements": "This method missed its check: for six elements, differences between mean shifts were 0.32 V off, where 0.25 was allowed and predicting no change gives 0.44. That supports a large change's direction, and not its size. The other quantities are unchecked. No measured shift was compared for Be. No measured shift was compared for Ge.", "limits": "There is no silicon channel, gate metal or fixed charge, and the layer was put at the interface by hand. The potentials have no explicit long-range electrostatics. PET-MAD's energies favour large dipoles more than r²SCAN's do, so it probably exaggerates differences between layers. The slab's free faces can set its gap. The melt's height is fixed by an assumed volume for each oxide, which the added thickness mostly repeats.", "note": "This is one small glass. Its step scatters from glass to glass by 0.6 to 1.2 V, depending on the layer, so only the mean of many is a prediction. A state's shares are as the DFT code divides it among the atoms, and another division would give other shares.", "zero_of_the_shifts": "The blank only adds HfO₂ to HfO₂, which should shift nothing, yet its vacuum step lies 0.26 ± 0.05 V from that of the stack with no layer, for an unknown cause. So the zero of these shifts is unsure by about that much, and those from the blank were mostly more negative than the measured ones. This layer's mean shift is negative from the blank and positive from the stack with no layer, so the calculation doesn't show which way it moves a threshold.", "threshold_shift_of_all_cells_V": {"mean": -0.013, "standard_error": 0.083, "cells": 125, "mean_from_the_stack_with_no_layer": 0.26}, "r2SCAN": {"vacuum_step_hafnia_less_silica_eV": 0.756, "slab_gap_eV": 1.049, "highest_filled_state_shares": {"O": 0.96, "Si": 0.0, "Hf": 0.04, "Be": 0.0, "Ge": 0.0}, "lowest_empty_state_shares": {"O": 0.56, "Si": 0.03, "Hf": 0.0, "Be": 0.0, "Ge": 0.41}, "threshold_shift_V": -2.326, "largest_force_left_eV_per_angstrom": 0.233, "dopants": {"Be": {"effective_coordination_number": 2.72, "oxygen_bond_angstrom": 1.532, "share_of_its_oxygens_on_Si": 0.33, "share_of_its_oxygens_on_Hf": 0.67}, "Ge": {"effective_coordination_number": 3.99, "oxygen_bond_angstrom": 1.762, "share_of_its_oxygens_on_Si": 0.19, "share_of_its_oxygens_on_Hf": 0.67}}, "Si_O_Si_bridges": 42, "oxygens_on_one_Si": 12, "O_O_bonds": 0}, "structure_from_the_learned_potentials": {"cell_angstrom": [10.5, 10.5, 29.0], "elements": "O Si Si O O Si Si O O Si O O O O O O Si Si O O O O O Si O O O O O Si O O Si Si Si O O O O O Si O Si O O Si O Si O O O O O O Si Si Si O Si O Si O O O O O Si Si Si O O O O O O O Hf O O Hf Hf O Hf O Hf O O Hf O O O Hf O O Hf O Hf O O Hf O O O O Hf O O O Hf Hf O O O Hf O Hf O Hf O O O Hf O Hf O Hf O O O Hf O O Hf O O Hf O Hf O O O Hf O O Be O O O Be Ge Ge O O O O Ge O O Ge O O O O O Ge Ge", "tags": "0111011010010010000011001111000001011000110100110100011000110100110110001221211212112121121222211112112222122112222121112112211212111221221121221111111111111111111111", "positions_angstrom": [[3.617, 1.126, 7.568], [3.426, 0.186, 11.144], [8.136, 1.146, 12.218], [0.214, 1.446, 9.959], [2.63, 7.328, 5.741], [9.421, 7.643, 12.666], [2.989, 0.456, 13.997], [6.095, 4.151, 5.978], [6.956, 6.152, 13.682], [1.507, 3.139, 6.364], [9.418, 0.23, 6.195], [4.206, 9.332, 10.594], [2.141, 4.634, 6.125], [0.182, 6.115, 6.187], [6.19, 2.828, 10.282], [10.441, 2.784, 6.032], [6.279, 2.517, 6.168], [1.749, 6.162, 6.517], [7.219, 9.412, 7.046], [8.988, 1.961, 8.118], [8.192, 9.626, 15.184], [9.61, 5.764, 16.405], [2.459, 2.173, 5.467], [8.832, 9.543, 7.148], [8.033, 4.715, 10.558], [5.528, 7.148, 11.456], [0.189, 8.602, 12.382], [1.63, 8.13, 10.034], [9.32, 8.074, 6.751], [2.61, 7.685, 8.837], [4.846, 8.746, 6.508], [6.202, 2.205, 7.767], [6.778, 5.261, 6.968], [7.281, 9.395, 13.838], [9.443, 6.507, 7.123], [1.936, 10.168, 11.555], [8.253, 0.849, 10.597], [1.699, 2.822, 7.959], [9.465, 6.393, 8.754], [7.808, 2.2, 5.716], [1.566, 8.585, 11.58], [5.8, 4.616, 12.011], [3.26, 8.761, 6.284], [9.455, 6.68, 11.371], [5.09, 1.649, 5.452], [9.194, 1.832, 6.493], [3.265, 1.366, 10.02], [5.694, 6.071, 12.698], [9.324, 9.931, 8.646], [0.066, 4.506, 10.18], [3.969, 6.852, 9.15], [2.619, 8.9, 7.762], [6.53, 4.688, 8.468], [5.962, 8.651, 14.382], [6.992, 3.753, 11.344], [3.077, 2.262, 8.595], [6.088, 8.315, 7.414], [6.265, 6.781, 6.924], [9.36, 5.578, 10.194], [3.892, 0.729, 12.633], [3.602, 1.123, 5.937], [7.656, 2.702, 12.363], [8.343, 5.433, 6.624], [1.749, 6.509, 8.125], [6.998, 0.257, 12.986], [1.813, 5.008, 12.922], [5.746, 3.326, 8.845], [9.304, 0.919, 9.361], [4.924, 7.889, 10.166], [5.972, 8.356, 9.047], [3.092, 10.142, 5.434], [4.138, 3.494, 8.695], [8.12, 3.338, 15.748], [0.376, 7.931, 21.542], [0.425, 9.682, 23.497], [0.534, 9.314, 16.022], [1.791, 9.68, 22.022], [3.106, 4.812, 18.39], [9.539, 8.036, 17.64], [7.04, 2.674, 22.041], [0.334, 7.909, 19.37], [5.628, 0.929, 21.552], [7.212, 2.938, 17.684], [10.035, 1.354, 16.168], [9.632, 4.425, 23.133], [0.704, 3.413, 17.607], [8.484, 9.678, 23.562], [10.388, 3.99, 19.279], [9.645, 7.046, 14.192], [8.151, 4.424, 21.754], [9.303, 4.662, 13.2], [7.04, 6.175, 22.04], [3.226, 9.679, 23.557], [8.486, 6.178, 23.562], [1.791, 2.68, 22.02], [7.063, 9.824, 19.909], [5.975, 8.124, 19.434], [1.738, 6.463, 19.912], [9.575, 10.201, 18.995], [7.043, 9.676, 22.036], [1.512, 9.585, 19.894], [4.333, 8.849, 16.829], [5.67, 2.674, 23.513], [5.624, 4.423, 21.554], [1.79, 6.181, 22.022], [2.906, 7.931, 21.738], [7.056, 6.518, 19.744], [8.154, 7.926, 21.749], [9.63, 7.927, 23.132], [2.641, 9.656, 16.38], [4.18, 7.494, 19.166], [5.626, 7.92, 21.554], [8.484, 2.674, 23.566], [9.632, 0.927, 23.131], [5.67, 6.172, 23.513], [5.632, 7.554, 16.026], [0.374, 4.429, 21.541], [8.234, 6.368, 17.996], [0.629, 2.733, 12.185], [2.805, 9.395, 14.377], [0.427, 2.68, 23.498], [1.574, 2.269, 16.15], [7.028, 2.245, 19.692], [4.373, 4.428, 23.135], [5.669, 9.676, 23.503], [0.291, 7.315, 15.925], [7.03, 5.952, 16.335], [2.908, 0.928, 21.736], [1.709, 7.58, 17.676], [4.373, 7.927, 23.135], [1.965, 6.782, 15.06], [8.405, 4.318, 18.401], [0.803, 0.94, 19.379], [2.904, 4.432, 21.738], [0.426, 6.178, 23.499], [9.23, 10.132, 16.744], [0.379, 0.934, 21.54], [4.374, 0.927, 23.133], [4.281, 6.153, 16.544], [1.511, 2.714, 19.96], [8.157, 0.926, 21.746], [8.328, 5.254, 14.883], [3.227, 2.679, 23.549], [3.227, 6.181, 23.554], [9.457, 2.618, 15.527], [9.51, 0.895, 12.987], [6.824, 8.057, 17.616], [7.742, 0.914, 17.615], [0.427, 1.325, 12.947], [4.016, 4.464, 16.908], [2.908, 6.527, 18.57], [9.856, 6.105, 19.318], [8.077, 8.5, 12.726], [4.395, 6.133, 13.693], [5.424, 3.521, 17.277], [1.013, 3.021, 10.408], [2.966, 3.648, 15.822], [1.811, 0.715, 17.592], [2.679, 6.407, 13.545], [1.552, 1.239, 13.997], [0.239, 3.361, 14.918], [2.632, 7.583, 12.268], [9.553, 2.108, 19.461], [3.359, 0.952, 15.552], [8.095, 0.811, 19.448], [0.399, 4.077, 13.317]]}, "structure_after_r2SCAN": {"cell_angstrom": [10.5, 10.5, 29.0], "elements": "O Si Si O O Si Si O O Si O O O O O O Si Si O O O O O Si O O O O O Si O O Si Si Si O O O O O Si O Si O O Si O Si O O O O O O Si Si Si O Si O Si O O O O O Si Si Si O O O O O O O Hf O O Hf Hf O Hf O Hf O O Hf O O O Hf O O Hf O Hf O O Hf O O O O Hf O O O Hf Hf O O O Hf O Hf O Hf O O O Hf O Hf O Hf O O O Hf O O Hf O O Hf O Hf O O O Hf O O Be O O O Be Ge Ge O O O O Ge O O Ge O O O O O Ge Ge", "tags": "0111011010010010000011001111000001011000110100110100011000110100110110001221211212112121121222211112112222122112222121112112211212111221221121221111111111111111111111", "positions_angstrom": [[3.617, 1.126, 7.568], [3.475, 0.252, 11.082], [8.263, 1.278, 12.237], [0.174, 1.453, 9.912], [2.63, 7.328, 5.741], [9.569, 7.699, 12.636], [3.322, 0.453, 13.937], [6.095, 4.151, 5.978], [7.395, 6.12, 13.332], [1.507, 3.139, 6.364], [9.418, 0.23, 6.195], [4.21, 9.411, 10.456], [2.141, 4.634, 6.125], [0.182, 6.115, 6.187], [6.227, 2.837, 10.276], [10.441, 2.784, 6.032], [6.279, 2.517, 6.168], [1.749, 6.162, 6.517], [7.219, 9.412, 7.046], [8.988, 1.961, 8.118], [8.568, 9.715, 15.101], [10.002, 5.819, 16.247], [2.459, 2.173, 5.467], [8.832, 9.543, 7.148], [8.176, 4.649, 10.498], [5.668, 7.267, 11.404], [0.419, 8.55, 12.419], [1.641, 8.133, 10.034], [9.32, 8.074, 6.751], [2.61, 7.685, 8.837], [4.846, 8.746, 6.508], [6.202, 2.205, 7.767], [6.778, 5.261, 6.968], [7.591, 9.489, 13.837], [9.443, 6.507, 7.123], [2.01, 10.208, 11.523], [8.236, 0.921, 10.599], [1.699, 2.822, 7.959], [9.465, 6.393, 8.754], [7.808, 2.2, 5.716], [1.746, 8.602, 11.572], [5.859, 4.738, 11.867], [3.26, 8.761, 6.284], [9.539, 6.753, 11.311], [5.09, 1.649, 5.452], [9.194, 1.832, 6.493], [3.119, 1.49, 10.04], [5.979, 6.185, 12.605], [9.324, 9.931, 8.646], [0.202, 4.558, 10.042], [3.969, 6.852, 9.15], [2.619, 8.9, 7.762], [6.53, 4.688, 8.468], [6.32, 8.647, 14.318], [7.028, 3.806, 11.302], [3.077, 2.262, 8.595], [6.088, 8.315, 7.414], [6.265, 6.781, 6.924], [9.406, 5.64, 10.19], [4.104, 0.751, 12.495], [3.602, 1.123, 5.937], [7.767, 2.831, 12.338], [8.343, 5.433, 6.624], [1.749, 6.509, 8.125], [7.226, 0.406, 13.099], [2.364, 5.024, 12.719], [5.746, 3.326, 8.845], [9.21, 0.892, 9.333], [4.92, 7.925, 10.155], [5.972, 8.356, 9.047], [3.092, 10.142, 5.434], [4.138, 3.494, 8.695], [8.564, 3.431, 15.611], [0.911, 8.077, 21.368], [0.96, 9.828, 23.322], [0.912, 9.412, 15.837], [2.326, 9.826, 21.848], [3.444, 4.887, 18.228], [9.981, 8.14, 17.503], [7.575, 2.82, 21.866], [0.84, 8.043, 19.25], [6.164, 1.075, 21.378], [7.605, 3.055, 17.582], [10.476, 1.435, 16.018], [10.166, 4.571, 22.958], [1.099, 3.452, 17.452], [9.019, 9.824, 23.388], [10.852, 4.108, 19.166], [9.793, 7.12, 14.139], [8.686, 4.57, 21.579], [9.836, 4.709, 13.002], [7.575, 6.321, 21.866], [3.762, 9.825, 23.382], [9.02, 6.324, 23.388], [2.326, 2.826, 21.845], [7.579, 9.968, 19.724], [6.463, 8.26, 19.318], [2.272, 6.667, 19.705], [10.062, 10.346, 18.816], [7.578, 9.822, 21.862], [2.007, 9.712, 19.702], [4.761, 9.025, 16.776], [6.205, 2.82, 23.338], [6.159, 4.569, 21.38], [2.325, 6.327, 21.848], [3.441, 8.077, 21.564], [7.58, 6.666, 19.601], [8.689, 8.072, 21.574], [10.165, 8.073, 22.958], [3.01, 9.707, 16.354], [4.753, 7.486, 18.942], [6.16, 8.066, 21.379], [9.019, 2.82, 23.391], [10.167, 1.073, 22.957], [6.206, 6.318, 23.338], [5.996, 7.665, 16.024], [0.909, 4.575, 21.366], [8.69, 6.456, 17.88], [1.178, 2.783, 12.104], [3.206, 9.392, 14.324], [0.962, 2.826, 23.323], [2.022, 2.334, 16.062], [7.477, 2.392, 19.533], [4.908, 4.574, 22.96], [6.204, 9.822, 23.329], [0.624, 7.424, 15.816], [7.405, 6.047, 16.125], [3.443, 1.074, 21.562], [2.199, 7.751, 17.436], [4.908, 8.073, 22.96], [2.162, 6.689, 14.854], [8.832, 4.424, 18.247], [1.268, 1.08, 19.264], [3.439, 4.578, 21.564], [0.961, 6.324, 23.324], [9.652, 10.24, 16.662], [0.914, 1.08, 21.366], [4.909, 1.073, 22.958], [4.568, 6.286, 16.485], [1.995, 2.857, 19.773], [8.692, 1.072, 21.571], [8.68, 5.324, 14.769], [3.762, 2.825, 23.374], [3.762, 6.327, 23.379], [9.92, 2.753, 15.513], [9.772, 1.155, 12.73], [7.299, 8.147, 17.474], [8.208, 1.068, 17.469], [0.73, 1.344, 12.955], [4.378, 4.54, 16.772], [3.404, 6.637, 18.317], [10.362, 6.207, 19.116], [8.329, 8.705, 12.598], [4.781, 6.298, 13.704], [5.83, 3.669, 17.104], [0.358, 2.977, 10.626], [3.381, 3.745, 15.623], [2.268, 0.796, 17.461], [3.074, 6.484, 13.441], [1.862, 1.195, 13.921], [0.71, 3.424, 14.799], [2.925, 7.658, 12.152], [10.008, 2.24, 19.384], [3.759, 1.02, 15.41], [8.573, 0.97, 19.318], [0.938, 4.239, 13.307]]}, "run_times": ["melt and quench of 2 cells with the learned potential PET-MAD, 64 runs (166 atoms): 2,776 to 7,722 s each on 4 vCPUs (AMD EPYC, Intel Xeon).", "r²SCAN relaxation, 128 runs (166 atoms): 108 to 814 s each on 16 vCPUs (AMD EPYC, Intel Xeon).", "HSE06 single point, 4 runs (166 atoms): 473 to 689 s each on 16 vCPUs (AMD EPYC)."]}